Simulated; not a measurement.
{"formula": "Dy2Ru2O7", "space_group": "Fd-3m", "property": "lattice thermal conductivity", "of": {"temperature_K": 600}, "method": {"name": "the phonons' Boltzmann equation with three-phonon, four-phonon and isotope scattering but none by spins, and wave-like tunnelling between branches, on forces from r²SCAN", "program": "Our DFT code, phono3py 4.13 and FourPhonon 1.3, with our own scripts for the force constants", "known_error": "In our test of r²SCAN near 300 K on 7 crystals with such strongly damped phonons, it was typically a factor of 1.4 from the measured value, and mostly too low. None of those was a metal or a magnet, or held hydrogen."}, "notes": ["The crystal is taken as perfectly ordered, and any mixing of its elements on one kind of site, as in a solid solution, would usually lower the conductivity, and greatly if their masses differ widely.", "The conductivity is a mean over directions, for the perfect lattice as it is at 0 K, whether or not that survives to this temperature.", "The force constants were fitted to the forces in 18 randomly displaced supercells, without the long-range forces of Born charges, for which the crystal's gap in r²SCAN is too narrow.", "The strongest bonds set the cubic forces' share, which says little of a loosely held atom.", "The carriers' medians are weighted by the heat that each mode carries, and that of the free path needn't be the product of the other two. These medians follow whichever modes still carry the heat, so more scattering can raise them.", "Branches are counted from the lowest at each wavevector.", "The phonons' mesh has 343 wavevectors, and a listed mode's share of the heat is that of all its equivalent wavevectors together. The modes nearest Γ also stand for the longer waves that the mesh misses, so their shares, and those of the lowest frequencies, depend on the mesh. The four-phonon rates are sampled at random, so the lifetime and share of a mode that is scattered mostly that way can be far off.", "Tunnelling between branches is in the conductivity, and is left out of the shares of the heat and of the medians.", "The 4f levels of Dy, which scatter phonons and hold heat in a real crystal, are left out.", "The heat capacity and the diffusivity too are the vibrations' alone.", "Wavevectors q are in the reciprocal axes of the conventional cell.", "Our tests of these vibrations against measurement had no crystal with a partly filled 4f shell in the core.", "The remaining notes are on the crystal's structure and ground state.", "Dy is calculated as trivalent, with its 4f electrons held in the core, so their moment and levels are left out. Its PAW file is pslibrary's, regenerated with an added f projector that was set by agreement with VASP.", "r²SCAN can choose the wrong magnetic order, or give one to a crystal that really has none."], "caution": "Some of these results are doubtful; see the notes after them.", "structure": {"origin_choice": 2, "cell": {"a": 10.139}, "sites": [["Dy", "16c", 0, 0, 0], ["Ru", "16d", 0.5, 0.5, 0.5], ["O", "8a", 0.125, 0.125, 0.125], ["O", "48f", 0.4134, 0.125, 0.125]], "relaxed_in": "r²SCAN", "starting_structure": "a calculated one from the Materials Project"}, "values": {"conductivity_W_per_m_K": 2.2, "isotopically_pure_conductivity_W_per_m_K": 2.2, "conductivity_in_100_nm_grains_W_per_m_K": 1.7, "frequency_below_which_heat_is_carried_in_100_nm_grains_cm-1": {"50%": 58, "90%": 381}, "percent_of_heat_by_the_lowest_three_branches_in_100_nm_grains": 60, "lattice_thermal_diffusivity_mm2_per_s": 0.67, "isochoric_heat_capacity_MJ_per_m3_K": 3.26, "heat_carriers": {"median_free_path_nm": 21, "median_speed_km_per_s": 3.0, "median_lifetime_ps": 5.9, "percent_of_heat_capacity_that_carries_half_the_heat": 0.28}, "frequency_below_which_heat_is_carried_cm-1": {"50%": 50, "90%": 239}, "percent_of_heat_by_frequency_cm-1": {"0 to 100": 76, "100 to 200": 11, "200 to 300": 5, "300 to 400": 1, "400 to 500": 2, "500 to 600": 3, "over 600": 2}, "percent_of_heat_by_branch": {"1": 31, "2": 27, "3": 12, "4": 1, "5": 1, "6": 2, "7 to 66": 27}, "modes_that_carry_the_most_heat": [{"branch": 1, "at": "q = (1/7, 1/7, 1/7)", "equivalent_wavevectors": 8, "frequency_cm-1": 27, "speed_km_per_s": 3.2, "lifetime_ps": 31, "percent_of_heat": 13.4}, {"branch": 2, "at": "q = (1/7, 1/7, 1/7)", "equivalent_wavevectors": 8, "frequency_cm-1": 27, "speed_km_per_s": 3.2, "lifetime_ps": 31, "percent_of_heat": 13.4}, {"branch": 3, "at": "q = (1/7, 1/7, 1/7)", "equivalent_wavevectors": 8, "frequency_cm-1": 52, "speed_km_per_s": 5.9, "lifetime_ps": 5.9, "percent_of_heat": 8.6}, {"branch": 1, "at": "q = (2/7, 2/7, 0)", "equivalent_wavevectors": 12, "frequency_cm-1": 43, "speed_km_per_s": 2.8, "lifetime_ps": 15, "percent_of_heat": 5.4}, {"branch": 1, "at": "q = (3/7, 1/7, 1/7)", "equivalent_wavevectors": 24, "frequency_cm-1": 50, "speed_km_per_s": 2.7, "lifetime_ps": 7.6, "percent_of_heat": 5.0}, {"branch": 2, "at": "q = (3/7, 1/7, 1/7)", "equivalent_wavevectors": 24, "frequency_cm-1": 50, "speed_km_per_s": 2.7, "lifetime_ps": 5.5, "percent_of_heat": 3.5}, {"branch": 2, "at": "q = (2/7, 0, 0)", "equivalent_wavevectors": 6, "frequency_cm-1": 32, "speed_km_per_s": 3.2, "lifetime_ps": 11, "percent_of_heat": 3.3}, {"branch": 1, "at": "q = (2/7, 0, 0)", "equivalent_wavevectors": 6, "frequency_cm-1": 32, "speed_km_per_s": 3.2, "lifetime_ps": 11, "percent_of_heat": 3.3}], "heat_capacity_weighted_anharmonic_linewidth_percent_of_frequency": 6.3, "cubic_forces_at_classical_thermal_displacements_percent_of_harmonic": 20, "four_phonon_percent_of_heat_carrying_phonons_scattering": 21, "tunnelling_percent_of_conductivity": 26}, "ground_state": {"method": "r²SCAN", "program": "our DFT code", "energy_above_hull_meV_per_atom": 0, "magnetic_order_without_4f_moments": "antiferromagnetic", "kind_of_order_is_decided_in_this_method": false}, "notes_on_the_results": {"notes": ["The forces are those of the antiferromagnetic state that was calculated, at 0 K. Its spins then have less symmetry than the crystal, so the fit averages the force constants over their domains, and misses the harmonic forces by 4.6%. Heat that the spins carry is left out, and so is their scattering of phonons. That scattering would lower the lattice's part, above all where the spins are disordered. In our test at 300 K, MnF₂, MnO and MnTe, and NiO and Fe₂O₃ with a U, came out at 0.7 to 1.4 times their measured conductivities, but Cr₂O₃ at 3.4 times.", "The conductivity would be 32% higher without four-phonon scattering, and unchanged in the relaxation-time approximation.", "Our own correction for the longest sound waves, which phono3py's mesh samples poorly, gives 15% of the conductivity.", "The grains' walls are taken to scatter every phonon. The conductivity in grains includes 0.56 W/(m K) of tunnelling, which was calculated again with the walls' scattering added to the modes' widths.", "Tunnelling isn't calculated again for the mean values without four-phonon scattering and with one isotope of each element, but is held at 0.56 W/(m K).", "By the fitted force constants, the lowest optical mode at Γ is 62 cm⁻¹, with 99% of its kinetic energy on Dy; and the lowest mode of the waves that double the cell, at L, is 64 cm⁻¹, moving the atoms mostly across the wavevector, with 100% of its kinetic energy on Dy. A mode can be low because its atoms are heavy, so these shares needn't show which atom is held most loosely.", "At 600 K its phonons are strongly damped. Heat then also shifts their frequencies, which is left out, and can change the value by a third or more.", "A separate calculation of its harmonic spectrum, by frozen waves, found no imaginary mode at its own wavevectors.", "The remaining notes are on the crystal's structure and ground state.", "The magnetic order is undecided, since the states that were compared may fill their orbitals differently.", "In its magnetic order, a distortion shifts atoms by up to 0.02 Å, which is averaged out in the structure that is given.", "Without a U, the gap in r²SCAN of a compound with moments on an open d shell can be several times too narrow.", "The ground state leaves out spin–orbit coupling, which is strong on Ru, and can change or remove the moments, and with them the order and any gap."]}, "run_times": {"this_property": ["Drawing of randomly displaced supercells: 2 s on 4 vCPUs (AMD EPYC).", "Our DFT code, r²SCAN single point, 22 runs (spin-polarised): from 4.0 min (132 atoms, 16 k-points) to 19 min (220 atoms, 20 k-points) on 16 vCPUs (AMD EPYC), summing to 3.6 h.", "phono3py and FourPhonon, phonon Boltzmann transport with three-phonon scattering and randomly sampled four-phonon processes, after a fit of force constants to given forces (22 atoms, 343 three-phonon q-points): 1.7 min on 16 vCPUs (AMD EPYC).", "Together these used 58 vCPU-hours."]}}